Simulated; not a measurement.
{"formula": "Na7O2At3", "space_group": "I4/mmm", "property": "refractive index and optical absorption", "method": {"name": "r²SCAN by independent particles, moved to HSE06's gap, without excitons, local fields, phonons or spin–orbit coupling", "program": "dft", "known_error": "In our tests on 54 crystals with direct gaps over 1.2 eV, it missed the refractive index measured below the gap by 3% on average, while Abbe numbers were about a quarter too high, and absorption near the edge was often only half the measured."}, "notes": ["The onsets share the error of HSE06's gap. We have no test against measurement on compounds of Po or At, and in our tests on 56 of Tl, Pb or Bi, HSE06 without spin–orbit coupling missed the measured gap by 0.5 eV on average, and was usually too wide.", "The remaining notes are on the crystal's structure and ground state.", "Nearly all the compounds of At from which the hull is built are copies of like elements' compounds, so a missing competing phase is likelier than usual.", "Spin–orbit coupling, left out unless a result names it, is strong in At. In our r²SCAN tests it raised four astatides' formation energies by 0.2 eV per At atom, lowered KAtF₄'s by as much, and narrowed the astatides' gaps by up to 0.9 eV.", "The gap in r²SCAN is typically 20 to 30% too narrow, by our tests.", "With spin–orbit coupling a gap in r²SCAN is usually too narrow, so it needn't be nearer the real one than the gap without."], "caution": "Some of these results are doubtful; see the notes after them.", "structure": {"cell": {"a": 4.719, "c": 25.92}, "sites": [["Na", "2a", 0, 0, 0], ["Na", "4e", 0, 0, 0.178], ["Na", "8g", 0, 0.5, 0.0921], ["O", "4e", 0, 0, 0.0907], ["At", "2b", 0, 0, 0.5], ["At", "4e", 0, 0, 0.3111]], "relaxed_in": "r²SCAN", "starting_structure": "a guess, made by putting other elements into another crystal's structure, with its cell estimated from like compounds, by learned potentials and a fit to DFT's volumes"}, "values": {"refractive_index_at_long_wavelengths": 1.91, "electronic_permittivity": 3.64, "refractive_index_at_589_nm": 1.99, "birefringence_at_long_wavelengths": 0.002, "birefringence_at_589_nm": 0.002, "abbe_number": 13, "onset_of_direct_absorption_at_1_per_μm_eV": 2.87, "onset_above_band_gap_eV": 0.05, "onset_of_direct_absorption_at_10_per_μm_eV": 4.53, "direct_absorption_at_589_nm_per_μm": 0, "efficiency_of_an_ideal_solar_cell_0.5_μm_thick_by_direct_absorption_percent": 6.0}, "ground_state": {"method": "r²SCAN", "program": "dft", "energy_above_hull_meV_per_atom": 4, "magnetic_order": "none"}, "notes_on_the_results": {"notes": ["Every transition is moved up by 0.57 eV, which makes the least direct gap 2.82 eV, as in HSE06. That is also its band gap.", "The transition across r²SCAN's least direct gap, at Γ, is allowed: its Kane energy 2|p|²/m is 2.56 eV, as a mean over polarisations (3.8 across c and 0.00 along c). That is summed over the 2 transitions within about 0.03 eV of the lowest. Another strong transition lies only 0.07 eV higher, and isn't counted.", "The polarisations' onsets lie close together: their spread, from where one reaches 1 per μm to where all do, is 0.06 eV.", "Up to 10 eV, the mean ε₂, smoothed by 0.1 eV, has a peak of 5.7 at 7.7 eV.", "Sunlight (AM1.5G) offers 3.0 mA/cm² above the band gap of 2.82 eV, of which a film 500 nm thick on a mirror, with no reflection at its front, absorbs 2.6. With only the radiative loss of a perfect absorber with that gap, a film's efficiency would be 6.0%.", "Spin–orbit coupling, which is left out, narrows the least direct gap by 0.29 eV, and may move the onsets by as much. The Abbe number would be lower, with the edge so near to blue light."]}, "run_times": {"this_property": ["HSE06 single point with band energies (12 atoms, 49 k-points, bands at 4 k-points): 15 s on 16 vCPUs (AMD EPYC).", "r²SCAN single point with independent-particle optics, 2 runs (12 atoms, 72 k-points): 10 s (1 k-point for the optics, 21 empty bands) and 1.7 min (54 empty bands, k·p interpolation between the k-points) on 4 vCPUs (AMD EPYC).", "Together these used 12 vCPU-minutes."]}}